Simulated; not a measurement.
{"formula": "Na2Tl2B10O17", "space_group": "C2/c", "property": "lattice thermal conductivity", "of": {"temperature_K": 300}, "method": {"name": "the phonons' Boltzmann equation with three-phonon, four-phonon and isotope scattering, and wave-like tunnelling between branches, on forces from r²SCAN", "program": "The DFT code, phono3py 4.13 and FourPhonon 1.3, with our own scripts for the force constants", "known_error": "In our tests near 300 K, some in PBEsol, crystals that were too anharmonic for this method or had imaginary modes came out at 0.3 to 4 times the measured value."}, "notes": ["Wavevectors q are in the reciprocal axes of the conventional cell.", "The vibrations are calculated without spin–orbit coupling, which can shift them with such heavy atoms.", "The remaining notes are on the crystal's structure and ground state.", "The gap in r²SCAN is typically 20 to 30% too narrow, by our tests.", "With spin–orbit coupling a gap in r²SCAN is usually too narrow, so it needn't be nearer the real one than the gap without."], "caution": "Some of these results are doubtful; see the notes after them.", "structure": {"cell": {"a": 21.852, "b": 6.469, "c": 10.936, "beta": 105.78}, "sites": [["Na", "8f", 0.2335, 0.0451, 0.1851], ["Tl", "8f", 0.0711, 0.1885, 0.0779], ["B", "8f", 0.0553, 0.3146, 0.7365], ["B", "8f", 0.1443, 0.3308, 0.6389], ["B", "8f", 0.1547, 0.1322, 0.8449], ["B", "8f", 0.1648, 0.2313, 0.4315], ["B", "8f", 0.1832, 0.4175, 0.0044], ["O", "4e", 0, 0.5991, 0.25], ["O", "8f", 0.0795, 0.3866, 0.6427], ["O", "8f", 0.0851, 0.1656, 0.8198], ["O", "8f", 0.1404, 0.1891, 0.5302], ["O", "8f", 0.1688, 0.0906, 0.3421], ["O", "8f", 0.1753, 0.4709, 0.1197], ["O", "8f", 0.1808, 0.2314, 0.7526], ["O", "8f", 0.1834, 0.213, 0.9758], ["O", "8f", 0.1872, 0.43, 0.4177]], "relaxed_in": "r²SCAN", "starting_structure": "a measured one from the Crystallography Open Database"}, "values": {"conductivity_W_per_m_K": null}, "ground_state": {"method": "r²SCAN", "program": "dft", "energy_above_hull_meV_per_atom": 0, "magnetic_order": "none"}, "notes_on_the_results": {"notes": ["The conductivity isn't settled, since the calculation gives its phonons a mean width of 10.5% of their frequencies, which is too wide for the method, whose limit is 8%. That width may be the method's error, since the crystal has stiff bonds, with phonons up to 1503 cm⁻¹, and where such bonds swing, as in a molecular ion, this method can overstate four-phonon scattering. Without four-phonon scattering, whose calculated rates are unsure once they are so high, the mean width would be 5.3%. The fitted force constants give no imaginary phonon.", "The solution itself came to 0.81 W/(m K), as a mean over directions. That and the figures below may be far off, and count as no values. In our tests, crystals that were too anharmonic mostly came out at 0.4 to 0.9 times their measured conductivities, but CuI at 4 times. The force constants were fitted to the forces in 70 randomly displaced supercells, with Born charges found by perturbation theory with r²SCAN.", "By direction, the solution came to 0.64 W/(m K) along a, 1.00 along b and 0.93 along c, and its principal values are 0.44, 1.00 and 1.00. The lowest lies 21° from the normal to b and c.", "The heat capacity is 1.91 MJ/(m³ K). In displacements as large as classical thermal motion's, the cubic forces are 12% of the harmonic ones. The strongest bonds set that figure, which says little of a loosely held atom. Over all the modes, most of which carry little heat, the phonons' widths are on average 10.5% of their frequencies, and would be 5.3% without four-phonon scattering. Four-phonon collisions make 21% of the scattering of those that carry the heat.", "Half of the heat is carried by phonons below 394 cm⁻¹, and nine tenths below 714, in a spectrum that reaches 1503 and whose widest gap runs from 1150 to 1260. Half is carried by free paths of over 0.92 nm, in modes that hold 6.6% of the heat capacity. Half is carried by phonons that are faster than 1.5 km/s, and half by those that live longer than 0.66 ps. These medians follow whichever modes still carry the heat, so more scattering can raise them. Those figures are of the mean over directions. In the worst one, half of the heat is carried by modes that hold 4.6% of the heat capacity, and the carriers' velocities have a median component that way of 0.61 km/s, and their lifetimes a median of 0.57 ps. In the best, those are 4.8%, 1.1 km/s and 0.57 ps.", "By frequency, in steps of 100 cm⁻¹ from zero, the shares of the heat are 18, 12, 16, 4, 4, 23, 12, 6 and 2%, with 3% above 900. By branch, counted from the lowest at each wavevector, the first 6 carry 4, 2, 2, 0, 0 and 0%, and the other 180 together 92%.", "These are the 8 modes with the largest shares of the heat on this mesh of 90 wavevectors, each with its number of equivalent wavevectors, its frequency, speed and lifetime, and their joint share: branch 3 at q = (1/3, 0, 0), ×2, 17 cm⁻¹, 3.2 km/s, 3.4 ps, 1.4%; branch 2 at q = (1/3, 0, 0), ×2, 9 cm⁻¹, 1.7 km/s, 10 ps, 1.2%; branch 1 at q = (1/3, 0, −1/3), ×2, 21 cm⁻¹, 1.6 km/s, 3.6 ps, 1.0%; branch 91 at q = (1/3, 2/5, 0), ×4, 555 cm⁻¹, 3.5 km/s, 1.2 ps, 0.9%; branch 95 at q = (1/3, 1/5, 0), ×4, 606 cm⁻¹, 4.3 km/s, 0.85 ps, 0.8%; branch 91 at q = (2/3, 2/5, 0), ×4, 556 cm⁻¹, 3.6 km/s, 1.1 ps, 0.8%; branch 1 at q = (0, 1/5, 0), ×2, 13 cm⁻¹, 1.4 km/s, 3.5 ps, 0.8%; branch 95 at q = (2/3, 1/5, 0), ×4, 607 cm⁻¹, 3.8 km/s, 0.97 ps, 0.8%. The modes nearest Γ also stand for the longer waves that the mesh misses, so their shares, and those of the lowest frequencies, depend on the mesh. The four-phonon rates are sampled at random, so the lifetime and share of a mode that is scattered mostly that way can be far off.", "It would be 12% higher without four-phonon scattering, 2% higher with one isotope of each element, and the same by relaxation times. Tunnelling between modes gives 67% of it, or 0.55 W/(m K), which is left out of the shares of the heat above. In grains of 100 nm, whose walls scatter every phonon, it is 0.81 W/(m K), or 100% as much. That includes 0.55 W/(m K) of tunnelling, which was calculated again with the walls' scattering added to the modes' widths. Of the heat in those grains, tunnelling aside, half is carried below 394 cm⁻¹ and nine tenths below 714, and the lowest three branches carry 7%. With tunnelling, the conductivity within such a grain is 0.64 W/(m K) along a, 0.99 along b and 0.93 along c. Tunnelling isn't calculated again for the mean values without four-phonon scattering and with one isotope of each element, but is held at 0.55 W/(m K).", "By the fitted force constants, the lowest optical mode at Γ is 23 cm⁻¹, moving the atoms mostly along c, with 98% of its kinetic energy on Tl; and the lowest mode of the waves that double the cell, at the zone-boundary point q = (1, 0, 0), is 11 cm⁻¹, moving the atoms mostly along b, with 43% of its kinetic energy on O, 32% on Tl and 16% on B. Under 40 cm⁻¹ the fit can be off by tens of cm⁻¹, and can hide a weak instability. A mode can be low because its atoms are heavy, so these shares needn't show which atom is held most loosely.", "At 300 K its phonons are strongly damped. Heat then also shifts their frequencies, which is left out, and can change the value by a third or more. The widths and the four-phonon share may be too high, and the conductivity too low, since the crystal has stiff bonds, with phonons up to 1503 cm⁻¹, and where such bonds swing, as in a molecular ion, this method can overstate four-phonon scattering.", "A separate calculation of its harmonic spectrum, by frozen waves, found no imaginary mode at its own wavevectors.", "The remaining notes are on the crystal's structure and ground state.", "The ground state's band edges weren't searched for again with spin–orbit coupling, so its gap with that may be too wide."]}, "run_times": {"this_property": ["Drawing of randomly displaced supercells: 10 s on 4 vCPUs (AMD EPYC).", "r²SCAN single point, 74 runs: from 8 s (186 atoms, 2 k-points) to 1.9 min (310 atoms, 2 k-points) on 16 vCPUs, summing to 55 min.", "r²SCAN DFPT permittivity and Born charges with their ground state (62 atoms, 16 k-points, further k-points of its own for the field's response): 97 s on 16 vCPUs (Intel Xeon).", "phono3py and FourPhonon, phonon Boltzmann transport with three-phonon scattering and randomly sampled four-phonon processes, after a fit of force constants to given forces (62 atoms, 90 three-phonon q-points): 34 min on 32 vCPUs (AMD EPYC).", "Together these used 33 vCPU-hours."]}}